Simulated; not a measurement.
{"defect": "interstitial O", "stack": "amorphous Ta₂O₅ between TiN(001) electrodes", "series": ["Interstitial O, in a stack of amorphous Ta₂O₅ between TiN(001) electrodes, by its depth", "Interstitial O inside the electrode, for amorphous Ta₂O₅ between electrodes, by the electrode"], "model": "The clean cell has 270 atoms and an area of 116 Å², with sides of 10.8 and 10.8 Å. It repeats the electrode and the oxide with no vacuum, so it's a shorted capacitor with two interfaces, whose outer planes of metal are 18.3 Å apart. The electrode is 5 atomic planes of rock-salt TiN(001). It has r²SCAN's lattice. The oxide has its exact formula, with no further oxygen for the electrode. So thin a glass lies partly in layers along the electrodes. The learned potential PET-MAD melted the oxide and cooled it over 19 ps to its bulk's density, with springs that kept the electrode whole and the layers from mixing. r²SCAN took the lowest of 3 such stacks, tried 28 local disturbances on it (none of the last round lowered it by over 0.06 eV), and relaxed its atoms and period. It is one model, and a real interface has many structures. A barrier comes from a straight line through the oxide's inner potentials, extended towards the metal, though in a glass they can bend. ", "method": "Plane-wave PAW DFT, with waves that fade out about a cutoff of 510 eV and end at 561, a shifted 2×2×1 k-mesh and 0.2 eV of Gaussian smearing, extrapolated to none. The meta-GGA r²SCAN relaxed all the atoms. The screened hybrid HSE06, the meta-GGA LAK and the GGA PBEsol are single points on its structures. Each functional's last run had a search for lower electronic states, and a free spin unless a note says otherwise. A hybrid gives the oxide the widest gap of these, and is the least suited to the metal. The learned potential PET-MAD tried it in 14 voids of this region, and relaxed 30 more starts around the best. r²SCAN relaxed 5 of the resulting forms. Before r²SCAN's lowest form was chosen, another learned potential relaxed 64 distortions of the best so far, and r²SCAN relaxed 3 of the new forms that it gave. The lattice is the clean stack's. Every formation energy includes r²SCAN's step to a 4×4×1 mesh, which is +0.01 eV. The oxide's band edges are its bulk's in the same functional, lined up by the potential at its inner atoms. A glass's lie in the tails of its bands. The cell is neutral, so any charge on the defect comes from the electrodes, whose Fermi level sets it. Every value is for this cell's 8.6 × 10¹³ defects per cm², with no correction to a lone defect. Inside the oxide that density favours smaller charges, lowers a positive defect's levels and raises a negative one's. No value has vibrations or temperature.", "known_errors": "Against 10 measured barriers for electrons, in stacks with stoichiometric interfaces, HSE06 was 1.34 eV off on average (42% of their size), mostly too low. That failed our check, as it did no better between like cases than predicting no change. Against 8 measured barriers for electrons, in stacks with oxidised interfaces, HSE06 was 0.80 eV off on average (25% of their size), mostly too low. That failed our check, as it did no better between like cases than predicting no change. A defect's shift of the barrier had the measured sign in 9 of 9 cases in HSE06, as a median over sites, though 7 of those medians were under 0.1 eV. No formation energy or size of a shift was checked. Where this model's barriers differ from a real gate's, a defect inside the oxide can take another charge there, and its energy differs by about its charge times that. In r²SCAN, doubling the cell's area (at one k-point) lowered the formation energies of charged defects inside the oxide by 0.07 to 0.21 eV in HfO₂ (four cases, averaging 3.5% of their mean size) and by 0.4 to 0.5 eV in SiO₂ (three, 23%). It moved two in amorphous Al₂O₃ by −0.1 and +0.7 eV, the second of which had rebuilt the small cell's glass, and two at an interface by up to 0.06 eV. A harder search, from other random starts, agreed within 0.02 eV in 22 of 23 sampled cases, and lowered one O vacancy in a glass by 1.4 eV (23%). Both used only PET-MAD. Further starts from another learned potential lowered 5 of 50 cases by over 0.1 eV, by a median of 0.4 eV (19%) and up to 4.8, and the method says whether this case had those. No search annealed, so a lower form can still be missed, above all in a glass.", "notes": ["In HSE06, LAK, r²SCAN and PBEsol the oxide's inner atoms hold a little charge at the Fermi level, in the tails of the electrode's states or in states of their own."], "conventions": "A formation energy exchanges atoms with O₂ molecules. Edges and peaks count from the Fermi level, and the near atoms' places from the defect, with z rising through the oxide from interface 1 to 2. The barrier runs from the Fermi level to the oxide's conduction edge. The bands' shift fades towards a far electrode because the two are shorted. The barrier's shift follows that of the bands back to the nearer interface, and a positive one raises the electrode's effective work function.", "formation_energy_eV": {"HSE06": 0.88, "LAK": 0.55, "r²SCAN": 0.49, "PBEsol": 0.43}, "electron_barrier_of_the_clean_interface_eV": {"HSE06": 0.53, "LAK": 0.4, "r²SCAN": 0.38, "PBEsol": 0.34}, "shift_of_that_barrier_eV": {"HSE06": -0.04, "LAK": -0.03, "r²SCAN": -0.03, "PBEsol": -0.03}, "agreement_of_the_functionals": {"formation_energy": "the same sign in all, with a spread of 0.45 eV, or 77% of its mean size", "shift_of_the_barrier": "the same sign in all, with a spread of 0.01 eV"}, "relaxed_structure": {"r²SCAN": {"bonds_angstrom": {"O271": {"Ti76": 2.15, "Ti88": 2.16, "Ti100": 2.17, "Ti101": 2.18, "Ti104": 2.21, "Ti128": 2.63}}, "new_bonds_between_host_atoms_angstrom": {"N98–Ti119": 2.11, "N98–N127": 1.37, "N98–Ti129": 2.07, "N98–Ti130": 2.22}, "broken_bonds_angstrom": {"Ti76–N98": 4.49, "Ti88–N98": 3.4, "N98–Ti100": 4.5, "N98–Ti101": 3.48, "Ti104–N127": 3.28}, "largest_move_of_a_host_atom_angstrom": {"within 5 Å": 2.64, "beyond": 0.19}, "near_atoms_angstrom": {"O271": [0.0, 0.0, 0.0], "Ti76": [0.02, 0.0, -2.15], "Ti88": [0.39, -2.13, 0.08], "Ti100": [2.12, 0.4, 0.21], "Ti101": [-0.45, 2.13, 0.08], "Ti104": [-2.17, -0.44, -0.07], "Ti128": [-0.11, -0.07, 2.63], "N98": [-1.98, -0.45, 1.85], "N68": [2.05, 0.42, -1.98], "N69": [-0.43, 2.07, -2.01], "N56": [0.4, -2.07, -2.07], "N75": [-2.08, -0.41, -2.07], "N80": [2.47, -1.65, 0.1], "N90": [1.63, 2.48, 0.13], "N85": [-1.67, -2.49, 0.05], "N108": [0.37, -2.04, 2.16], "N99": [-2.5, 1.66, 0.13]}}}, "other_minima_without_the_electronic_search": {"r²SCAN": [{"eV_higher": 0.19, "bonded_to": "five Ti"}, {"eV_higher": 0.72, "bonded_to": "five Ti"}, {"eV_higher": 1.07, "bonded_to": "four Ti"}, {"eV_higher": 1.11, "bonded_to": "five Ti"}, {"eV_higher": 1.19, "bonded_to": "four Ti"}]}, "electrons": {"HSE06": {"oxide_edges_nearest_the_defect_in_the_clean_stack_eV": {"valence": -4.25, "conduction": 0.53}, "bader_charges": {"O271": -1.46, "Ti76": 1.87, "Ti88": 1.91, "Ti100": 1.9, "Ti101": 1.9, "Ti104": 1.95, "Ti128": 1.98}, "their_changes_from_the_clean_stack": {"Ti76": -0.01, "Ti88": 0.02, "Ti100": 0.01, "Ti101": 0.03, "Ti104": 0.08, "Ti128": 0.0}, "spin_on_the_near_atoms_muB": 0.0, "shift_of_the_oxide's_bands_eV_by_distance_from_that_interface": {"4 Å": -0.04, "7 Å": -0.04, "9 Å": -0.04, "11 Å": -0.04, "14 Å": -0.04}}, "LAK": {"oxide_edges_nearest_the_defect_in_the_clean_stack_eV": {"valence": -3.52, "conduction": 0.4}, "bader_charges": {"O271": -1.45, "Ti76": 1.89, "Ti88": 1.92, "Ti100": 1.91, "Ti101": 1.92, "Ti104": 1.96, "Ti128": 1.99}, "their_changes_from_the_clean_stack": {"Ti76": -0.01, "Ti88": 0.02, "Ti100": 0.0, "Ti101": 0.02, "Ti104": 0.07, "Ti128": 0.0}, "spin_on_the_near_atoms_muB": 0.0, "shift_of_the_oxide's_bands_eV_by_distance_from_that_interface": {"4 Å": -0.03, "7 Å": -0.03, "9 Å": -0.03, "11 Å": -0.03, "14 Å": -0.03}}, "r²SCAN": {"oxide_edges_nearest_the_defect_in_the_clean_stack_eV": {"valence": -3.34, "conduction": 0.38}, "bader_charges": {"O271": -1.43, "Ti76": 1.83, "Ti88": 1.86, "Ti100": 1.84, "Ti101": 1.86, "Ti104": 1.9, "Ti128": 1.93}, "their_changes_from_the_clean_stack": {"Ti76": -0.01, "Ti88": 0.02, "Ti100": 0.0, "Ti101": 0.03, "Ti104": 0.07, "Ti128": 0.0}, "spin_on_the_near_atoms_muB": 0.0, "shift_of_the_oxide's_bands_eV_by_distance_from_that_interface": {"4 Å": -0.03, "7 Å": -0.03, "9 Å": -0.03, "11 Å": -0.03, "14 Å": -0.03}}, "PBEsol": {"oxide_edges_nearest_the_defect_in_the_clean_stack_eV": {"valence": -2.92, "conduction": 0.34}, "bader_charges": {"O271": -1.36, "Ti76": 1.73, "Ti88": 1.76, "Ti100": 1.75, "Ti101": 1.76, "Ti104": 1.8, "Ti128": 1.83}, "their_changes_from_the_clean_stack": {"Ti76": 0.0, "Ti88": 0.02, "Ti100": 0.01, "Ti101": 0.03, "Ti104": 0.07, "Ti128": 0.01}, "spin_on_the_near_atoms_muB": 0.0, "shift_of_the_oxide's_bands_eV_by_distance_from_that_interface": {"4 Å": -0.03, "7 Å": -0.03, "9 Å": -0.03, "11 Å": -0.03, "14 Å": -0.03}}}, "run_times": ["survey of an interstitial's places with the learned potential PET-MAD (271 atoms): 80 s on 16 vCPUs (Intel Xeon).", "search of the defect's forms with the learned potential PET-MAD (271 atoms): 235 s on 16 vCPUs (Intel Xeon).", "relaxation with r²SCAN, 9 runs (270 to 271 atoms): 133 to 1,223 s each on 16 vCPUs (AMD EPYC, Intel Xeon, Intel Xeon 6975P-C, Intel Xeon Platinum 8259CL).", "single point with r²SCAN, 4 runs (270 to 271 atoms): 274 to 1,980 s each on 32 vCPUs (AMD EPYC, Intel Xeon).", "relaxations with a learned potential, and not DFT (271 atoms): 13 s on one shared H100.", "single point with HSE06 (270 atoms): 236 s on one H200.", "run in the DFT code that needed a larger machine (271 atoms): 3,814 s on 60 vCPUs (AMD EPYC).", "single point with HSE06 (271 atoms): 386 s on one H100.", "single point with LAK, 2 runs (270 to 271 atoms): 605 to 826 s each on 32 vCPUs (AMD EPYC).", "single point with PBEsol, 2 runs (270 to 271 atoms): 385 to 1,774 s each on 32 vCPUs (AMD EPYC, Intel Xeon)."]}